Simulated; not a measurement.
{"material": "amorphous Ge₄₂S₃₅Se₂₃", "nominal_atomic_percent": {"Ge": 42.0, "S": 35.0, "Se": 23.0}, "how_its_cells_were_made": "A learned potential (a NEP) cooled 6 melts of about 100 atoms (starting temperature 1200 K) at 0.7 K/ps, under 0.3 GPa, and another, PET-MAD, annealed them. VASP, in r²SCAN+rVV10 without spin, then relaxed each glass's atoms and volume at 0 K. The melts were cooled under a load, which was chosen to bring six trial glasses near their measured densities. So fast a quench leaves more disorder than a real glass has, and the composition may really crystallise or unmix.", "cell": "Number 5 of 6. One cell's values scatter about the glass's.", "atoms_in_the_cell": {"Ge": 42, "S": 35, "Se": 23}, "structure": {"method": "A learned potential's quench, last relaxed in r²SCAN+rVV10 by our DFT code.", "cubic_cell_side_angstrom": 13.75, "positions_angstrom": {"Ge": [[13.19, 2.85, 6.55], [10.93, 0.54, 8.53], [9.18, 4.57, 3.18], [10.06, 9.25, 8.02], [5.58, 0.58, 7.08], [8.86, 1.66, 5.72], [9.46, 11.03, 2.76], [4.75, 10.63, 6.72], [3.42, 7.06, 1.94], [9.88, 2.22, 10.78], [8.28, 8.81, 13.41], [10.03, 10.44, 0.32], [9.39, 4.1, 13.11], [3.88, 4.22, 9.61], [0.73, 12.7, 12.15], [4.54, 7.55, 8.92], [3.9, 6.35, 5.27], [13.05, 4.76, 11.65], [2.48, 6.52, 11.8], [0.36, 12.75, 7.83], [13.07, 11.53, 1.48], [1.57, 0.04, 5.03], [11.14, 6.42, 6.62], [6.2, 5.98, 0.17], [8.63, 11.5, 5.58], [5.67, 9.78, 1.69], [6.97, 10.52, 9.75], [1.61, 4.52, 6.8], [5.93, 13.07, 3.32], [13.05, 7.75, 9.63], [7.65, 12.45, 13.6], [0.27, 8.52, 2.97], [1.48, 10.06, 10.55], [2.24, 2.43, 12.5], [9.75, 6.45, 10.53], [4.35, 13.52, 13.64], [5.62, 3.41, 5.98], [12.79, 4.84, 3.97], [3.22, 0.07, 10.05], [11.51, 1.92, 2.55], [12.16, 8.25, 5.36], [4.14, 2.01, 4.12]], "S": [[11.3, 4.33, 2.09], [4.35, 12.15, 1.59], [3.3, 12.4, 12.0], [12.29, 12.62, 9.16], [11.54, 2.58, 9.23], [6.38, 0.3, 12.74], [13.3, 2.49, 4.17], [11.44, 10.06, 6.49], [1.11, 10.49, 2.35], [9.56, 12.07, 12.54], [6.57, 10.46, 13.28], [3.18, 1.55, 0.57], [8.8, 11.04, 8.28], [9.21, 2.13, 3.55], [7.49, 7.69, 1.42], [0.53, 9.22, 8.61], [8.36, 3.89, 11.1], [3.51, 8.57, 10.63], [3.84, 8.13, 3.89], [5.83, 1.59, 2.73], [5.96, 5.63, 5.54], [1.05, 1.11, 11.1], [7.87, 4.17, 0.96], [11.76, 8.33, 3.14], [0.5, 11.85, 5.85], [3.77, 3.27, 7.59], [10.93, 4.53, 5.55], [7.44, 13.67, 5.67], [8.17, 12.91, 1.95], [4.62, 5.22, 1.81], [1.92, 5.18, 9.93], [4.05, 13.56, 5.39], [2.1, 11.89, 9.05], [2.42, 4.81, 4.66], [0.08, 7.17, 11.69]], "Se": [[0.74, 8.3, 5.28], [12.29, 9.92, 13.64], [12.62, 5.79, 8.4], [10.62, 2.08, 13.09], [7.77, 7.76, 11.36], [5.5, 12.28, 8.55], [6.57, 10.4, 5.04], [1.05, 6.7, 1.68], [8.88, 0.33, 9.71], [9.02, 7.24, 7.3], [10.89, 0.48, 6.18], [1.24, 1.16, 7.33], [5.72, 5.68, 9.74], [0.24, 13.52, 0.63], [2.91, 7.22, 7.28], [6.25, 8.84, 7.99], [7.91, 3.38, 7.02], [10.87, 5.99, 12.86], [4.36, 2.9, 11.5], [11.01, 8.87, 10.25], [0.89, 4.08, 13.5], [11.57, 12.23, 3.16], [4.0, 8.6, 0.28]]}}, "density": {"method": "The volume that VASP's r²SCAN+rVV10 gave after the learned potential's quench.", "known_error": "It was about 4% under the measured density in 32 chalcogenide glasses and films.", "g_per_cm3": 3.83}, "thermal_conductivity": {"method": "Calculated by the harmonic theory of Allen and Feldman, in r²SCAN+rVV10 without spin, by our plane-wave PAW DFT code. That relaxed the cell's atoms again at its volume, to 0.003 eV/Å, and found its force constants by perturbation theory, at 300 eV and Γ. They were interpolated to 4×4×4 wavevectors. The long-ranged forces of the Born charges are left out in this cell, and the levels there are smeared by 0.05 eV. A mode's diffusivity sums its couplings to the others by the heat flux, and we gave that sum's delta function a Gaussian's standard deviation of 0.51 meV, which is four spacings of the lower half of the modes. The modes have Bose–Einstein statistics, and the structure is frozen at every temperature. Anharmonicity, the long free paths of sound waves, any electrons' heat and a film's interfaces are left out.", "known_error": "It usually reads low, and it failed its check on changes. For about 35 chalcogenide glasses and films at room temperature, it gave a median of about 0.75 of the measured value, and 0.6 to 1.15 for eight in ten. Most bulk selenides read about 0.7, as did Ge₂Sb₂Te₅, the best-measured film, while one laboratory's films and two Te-rich glasses mostly read high. It followed the changes among bulk Ge–Ga–Se glasses, but among like tellurides it did worse than assuming none. Other temperatures are unchecked, and many such glasses soften or crystallise below 600 K.", "at_300_k_w_per_m_k": 0.195, "along_x_y_and_z_at_300_k_w_per_m_k": [0.217, 0.187, 0.182], "by_temperature_w_per_m_k": {"100 K": 0.167, "150 K": 0.182, "200 K": 0.189, "250 K": 0.193, "300 K": 0.195, "400 K": 0.198, "500 K": 0.199, "600 K": 0.199}, "notes_on_the_results": {"cautions": ["Its response to a field was very uneven, or off by over 10% by the program's estimate, so it was run again without the field."]}}, "run_times": ["r²SCAN+rVV10 relaxation, perturbation theory with a field and Allen–Feldman sums in our DFT code (100 atoms): 807 s on 16 vCPUs (AMD EPYC).", "r²SCAN+rVV10 relaxation, perturbation theory and Allen–Feldman sums in our DFT code (100 atoms): 668 s on 16 vCPUs (AMD EPYC)."]}